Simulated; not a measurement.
{"formula": "Ca2NbN3", "space_group": "C2/c", "property": "Bader charges", "method": {"name": "r²SCAN, with Bader's analysis of the density", "program": "our DFT code", "known_error": "In our tests on over 100 crystals, our DFT code's and VASP's mean charges of an element differed by 0.01 e in the median, and by about 0.3 e at most, in perchlorates, where our DFT code's match a calculation with all the electrons."}, "notes": ["Sites are numbered by element in the order of the structure's list, and are given only where an element's atoms differ by 0.05 e or more.", "A Bader charge is not an oxidation state: in a salt it's usually smaller, and in an alloy it also counts how the atoms share the space.", "Our own script averages the atoms' charges, and gives any maximum of the density on a bond between two like atoms of a non-metal or metalloid to those atoms.", "The remaining notes are on the crystal's structure and ground state.", "The gap in r²SCAN is typically 20 to 30% too narrow, by our tests."], "caution": "The crystal's structure or ground state is in some doubt; see the notes after the results.", "values": {"mean_charges_e": {"Ca": 1.45, "Nb": 2.3, "N": -1.73}, "charges_of_unlike_sites_e": {"N1": -1.62, "N2": -1.79}, "mean_basin_volumes_Å3": {"Ca": 11.7, "Nb": 11.3, "N": 15.8}}, "structure": {"cell": {"a": 10.573, "b": 5.133, "c": 6.346, "beta": 107.61}, "sites": [["Ca", "8f", 0.1718, 0.0009, 0.0862], ["Nb", "4e", 0, 0.4402, 0.25], ["N", "4e", 0, 0.0802, 0.25], ["N", "8f", 0.1414, 0.4968, 0.0698]], "relaxed_in": "r²SCAN", "starting_structure": "a calculated one from the Open Quantum Materials Database"}, "ground_state": {"method": "r²SCAN", "program": "our DFT code", "energy_above_hull_meV_per_atom": 10, "magnetic_order": "none"}, "notes_on_the_results": {"notes": ["The remaining notes are on the crystal's structure and ground state.", "The crystal lies 10 meV per atom above another structure of this formula, one from our own calculations in space group Cc."]}, "run_times": {"this_property": ["Our DFT code, r²SCAN single point with Bader charges (12 atoms, 240 k-points): 20 s on 4 vCPUs (AMD EPYC)."]}}